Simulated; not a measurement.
{"series": "Knocking Hf, kicked with any ligands of its own, off amorphous HfO₂ with 6.7 OH per nm², along the normal, after a modification (6 in the cell, or 5.0 per nm²)", "what_changes": "the modifier, and with it the site", "about": "These values are gathered from the members' own records, and the series may have further members that aren't given here. A pair of members is compared in the methods that have both. The methods disagree on it if two put it in opposite orders, each by more than any stated margin, and it's otherwise too close to tell if one is within that margin. Signs are counted likewise. A percentage is null where the mean size is within the margin. Agreement between methods doesn't show that they're right.", "quantities": [{"quantity": "the least kick that takes it off, in eV", "methods_and_checks": ["Molecular dynamics in r²SCAN in VASP, on few k-points, with each threshold found to within 3%. Where surfaces are compared, each has one site, chosen for its few bonds to the host, and beside a foreign atom if any is. It needn't be the easiest site. A group's atoms all get the same velocity, and the threshold for a recoil of just one of them could be quite different. A sample was searched again in other functionals. Three thresholds in r²SCAN were checked against electron-beam damage. A threshold's largest part is the energy to free an atom, which was checked by 24 elements' cohesive energies, without zero-point or spin–orbit terms. In r²SCAN those are a mean of 0.36 eV (6%) off, and the differences between elements 0.51 eV (25%), of which 94% have the right sign. The three thresholds meet the marks that were set beforehand, and those differences miss theirs, of 20%. Neither check has a surface of this sort, so it's unchecked."], "members": [{"member": "OH replaced by Br: HfBr from atom 63, with 5 bonds to Br and O", "note": "The search was stopped unfinished, for want of computing time. A kick of 12.13 eV took the Hf off, as HfBr₂O(OH). One of 10.99 eV didn't. Its own record lists doubts."}, {"member": "OH replaced by Cl: HfCl from atom 63, with 5 bonds to Cl and O", "note": "HfClO(OH) leaves. Its own record lists doubts.", "r²SCAN": 12.6}, {"member": "OH replaced by F: HfF from atom 63, with 5 bonds to F and O", "note": "HfF₂O(OH) leaves.", "r²SCAN": 16.6}, {"member": "added HCl: HfCl₂ from atom 63, with 5 bonds to Cl and O", "note": "HfCl₃(OH) leaves. Its own record lists doubts.", "r²SCAN": 6.94}, {"member": "added HF: HfF₂(OH₂) from atom 93, with 4 bonds to F and O", "note": "HfF₃(OH) leaves. Its own record lists doubts.", "r²SCAN": 9.81}]}, {"quantity": "the frozen removal energy, in eV", "methods_and_checks": ["In VASP, on few k-points. The energy to take the kicked atoms far away with every atom frozen, theirs and the slab's, as single points on the r²SCAN structure. The slab and the free atoms are each neutral, and each the lowest that a few starting spins led to. The other methods start from r²SCAN's electronic states, and only rVV10 has long-range dispersion. Nothing relaxes, so it's more than a desorption energy. It can't be measured."], "members": [{"member": "OH replaced by Br: HfBr from atom 63, with 5 bonds to Br and O", "note": "Its own record lists doubts.", "r²SCAN": 18.23, "r²SCAN+rVV10": 18.55, "PBEsol": 17.98, "RPBE": 16.13, "HSE06": 18.32}, {"member": "OH replaced by Cl: HfCl from atom 63, with 5 bonds to Cl and O", "note": "Its own record lists doubts.", "r²SCAN": 18.92, "r²SCAN+rVV10": 19.23, "PBEsol": 18.92, "RPBE": 16.99, "HSE06": 18.75}, {"member": "OH replaced by F: HfF from atom 63, with 5 bonds to F and O", "r²SCAN": 20.32, "r²SCAN+rVV10": 20.59, "PBEsol": 20.1, "RPBE": 18.09, "HSE06": 20.49}, {"member": "added HCl: HfCl₂ from atom 63, with 5 bonds to Cl and O", "note": "Its own record lists doubts.", "r²SCAN": 16.0, "r²SCAN+rVV10": 16.49, "PBEsol": 15.82, "RPBE": 13.49, "HSE06": 15.96}, {"member": "added HF: HfF₂(OH₂) from atom 93, with 4 bonds to F and O", "note": "Its own record lists doubts.", "r²SCAN": 15.62, "r²SCAN+rVV10": 16.06, "PBEsol": 15.04, "RPBE": 12.88, "HSE06": 15.88}], "agreement": {"margin": 0.1, "all methods": {"on_each_member's_sign": {"agree": 5, "disagree": 0}, "on_each_pair's_order": {"agree": 9, "disagree": 0, "too_close_to_tell": 1}}, "r²SCAN+rVV10 against r²SCAN": {"on_each_member's_sign": {"agree": 5, "disagree": 0}, "on_each_pair's_order": {"agree": 10, "disagree": 0}, "mean_difference": 0.366, "mean_absolute_difference_as_percent_of_the_mean_size": 2.1, "mean_absolute_difference_in_changes_between_members_as_percent_of_their_mean_size": 4.6}, "PBEsol against r²SCAN": {"on_each_member's_sign": {"agree": 5, "disagree": 0}, "on_each_pair's_order": {"agree": 10, "disagree": 0}, "mean_difference": -0.246, "mean_absolute_difference_as_percent_of_the_mean_size": 1.4, "mean_absolute_difference_in_changes_between_members_as_percent_of_their_mean_size": 10.0}, "RPBE against r²SCAN": {"on_each_member's_sign": {"agree": 5, "disagree": 0}, "on_each_pair's_order": {"agree": 10, "disagree": 0}, "mean_difference": -2.3, "mean_absolute_difference_as_percent_of_the_mean_size": 12.9, "mean_absolute_difference_in_changes_between_members_as_percent_of_their_mean_size": 16.5}, "HSE06 against r²SCAN": {"on_each_member's_sign": {"agree": 5, "disagree": 0}, "on_each_pair's_order": {"agree": 9, "disagree": 0, "too_close_to_tell": 1}, "mean_difference": 0.062, "mean_absolute_difference_as_percent_of_the_mean_size": 0.8, "mean_absolute_difference_in_changes_between_members_as_percent_of_their_mean_size": 8.7}}}]}